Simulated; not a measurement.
{"material": "amorphous Al₅₅Ge₄₀Si₅ oxide", "family": "silicate glasses and oxynitrides", "design": {"base": "Al", "second": "Ge", "second_percent": 40, "third": "Si", "third_percent": 5, "fourth": null, "fourth_percent": 0, "nitrogen": 0}, "nominal_atomic_percent": {"Al": 20.18, "Ge": 14.68, "O": 63.3, "Si": 1.83}, "method": "One cell of this glass, which learned potentials quenched from the melt and DFT then relaxed. One cell's values scatter about the glass's. Springs kept the hot anions from pairing. So fast a quench leaves more disorder than a real glass has, and the composition may really crystallise or unmix. VASP then calculated the cells in r²SCAN+rVV10 at one k-point, without spin. A learned potential proposes how the ions follow a strain or a field, and directions in which it slides are pinned. That can leave one cell's modulus a fifth too high. The moduli are Voigt's averages, an upper bound. Neighbours are counted within 1.32 times the cation's usual distance to its three nearest anions, and their means are over the cations. The mean bond length averages each kind of bond's median. The formation energy is from the elements' crystals and molecules, with no correction. The electrons' responses are plain r²SCAN's. The spectrum is of independent electrons on a finer mesh, with the empty bands raised by HSE06's shift. Tauc's line is fitted where α is 30,000 to 200,000 per cm, and no gap is given where it ends well below the cells' lowest transitions. The index is at 633 nm, from ε∞ in a finite field, with that spectrum's dispersion.", "check_against_measurements": {"summary": "Against measurements on dense films and bulk glasses of oxides and oxynitrides, this method's mean error, and its root-mean-square error in a change, were: density 1% low and 5% (45 cases); Young's modulus 18% low and 21% (29 cases); index 1% high and 3% (34 cases); dielectric constant κ 3% low and 37% (76 cases); Tauc gap 13% low and 23% (31 cases, and 1 with no value). Over amorphous materials of all sorts, they were 1% high and 2% for 50 bond lengths, and 1% high and 13% for 53 coordination numbers. No formation energy or thermal conductivity was compared.", "properties": {"density": {"bar": "met", "least_change_taken_as_resolved": "12%"}, "Young's modulus": {"bar": "missed, with an error in a change of 21% (23% among films), against a bar of 11% and 64% for predicting no change", "least_change_taken_as_resolved": "26%"}, "refractive index": {"bar": "missed, with an error in a change of 4.1% among films, against a bar of 3.5% and 19% for predicting no change", "least_change_taken_as_resolved": "7%"}, "dielectric constant κ": {"bar": "missed, with an error in a change of 37% (45% among films), against a bar of 15% and 90% for predicting no change", "least_change_taken_as_resolved": "57%"}, "Tauc gap": {"bar": "missed, with an error in a change of 23%, against a bar of 9% and 39% for predicting no change", "least_change_taken_as_resolved": "26%"}, "mean bond length": {"bar": "missed, with an error in a change of 2.7% among films, against a bar of 2% and 22% for predicting no change", "least_change_taken_as_resolved": "4%"}, "mean coordination number": {"bar": "missed, with an error in a change of 13% (15% among films), against a bar of 10% and 69% for predicting no change", "least_change_taken_as_resolved": "17%"}}}, "atoms_in_the_cell": {"Al": 20, "Ge": 14, "O": 62, "Si": 2}, "density_g_per_cm3": 3.864, "youngs_modulus_gpa": 106.462, "mean_coordination": 4.694, "mean_bond_length_angstrom": 1.804, "formation_energy_ev_per_atom": -2.559, "static_dielectric_constant": 10.17, "refractive_index": 1.729, "tauc_gap_ev": 4.771, "bulk_modulus_gpa": 83.815, "shear_modulus_gpa": 41.319, "electronic_dielectric_constant": 2.936, "hse06_gap_between_levels_at_gamma_ev": 4.625, "failures": [], "structure_from_the_learned_potential": {"cubic_cell_side_angstrom": 10.412, "positions_angstrom": {"Al": [[8.256, 1.934, 7.872], [1.575, 10.152, 1.506], [0.236, 0.37, 9.316], [6.617, 8.521, 4.229], [0.207, 8.957, 4.184], [3.274, 5.172, 9.291], [7.881, 3.24, 4.752], [0.417, 2.052, 3.349], [8.841, 4.84, 10.049], [1.839, 7.567, 8.835], [4.143, 6.147, 4.152], [0.851, 4.173, 8.976], [6.935, 7.579, 1.53], [9.029, 4.698, 6.84], [7.508, 6.836, 8.742], [6.307, 6.546, 6.205], [0.95, 9.31, 6.982], [9.859, 8.159, 10.17], [2.135, 7.523, 1.681], [3.16, 3.199, 2.652]], "Ge": [[8.964, 6.271, 3.817], [5.088, 3.475, 4.495], [3.944, 10.394, 7.986], [6.31, 4.31, 1.754], [1.143, 6.306, 5.749], [2.649, 0.473, 4.552], [5.039, 7.896, 9.209], [6.318, 0.624, 5.792], [8.637, 2.304, 1.819], [3.01, 2.028, 10.216], [8.934, 9.983, 1.8], [1.511, 1.936, 6.665], [0.743, 4.817, 1.78], [5.964, 3.864, 9.158]], "O": [[1.694, 5.717, 8.739], [4.282, 4.569, 3.071], [6.701, 10.284, 4.319], [7.161, 5.111, 9.468], [8.119, 8.505, 8.314], [0.123, 4.976, 6.014], [10.299, 9.927, 0.631], [3.191, 9.243, 1.367], [3.042, 1.079, 6.245], [1.754, 0.815, 2.979], [5.112, 10.197, 6.68], [6.284, 2.394, 5.463], [6.72, 2.485, 8.504], [7.763, 0.373, 6.887], [4.592, 4.539, 8.385], [1.41, 3.556, 2.849], [7.325, 8.238, 5.881], [8.425, 8.486, 1.025], [6.617, 5.938, 2.05], [1.578, 3.282, 7.648], [4.887, 9.599, 9.286], [3.603, 2.07, 1.415], [9.286, 1.418, 9.141], [8.58, 3.004, 6.403], [8.151, 5.041, 4.746], [9.043, 6.606, 9.802], [9.496, 10.105, 3.43], [5.435, 7.261, 4.766], [10.363, 7.158, 4.55], [1.747, 0.782, 10.324], [9.734, 9.201, 6.118], [0.959, 1.904, 5.023], [0.052, 4.315, 0.26], [5.8, 8.691, 2.425], [2.612, 5.967, 4.978], [7.735, 0.838, 1.536], [9.028, 2.583, 3.587], [2.448, 3.7, 10.014], [9.524, 4.246, 8.494], [10.287, 1.889, 1.62], [0.243, 9.013, 8.75], [5.75, 7.109, 7.814], [5.305, 3.778, 0.44], [7.964, 3.724, 1.033], [6.514, 3.348, 3.271], [3.603, 7.388, 2.878], [0.782, 0.634, 7.559], [7.773, 5.92, 7.102], [3.989, 9.94, 3.868], [1.233, 7.485, 7.021], [5.22, 4.963, 5.416], [9.692, 5.558, 2.403], [6.375, 7.467, 10.242], [7.934, 7.614, 3.35], [3.734, 2.371, 4.141], [3.845, 1.587, 8.744], [2.653, 9.181, 7.936], [1.566, 9.565, 5.194], [1.078, 8.643, 2.604], [1.187, 7.692, 0.138], [2.144, 5.759, 1.626], [3.572, 6.984, 9.573]], "Si": [[4.183, 8.908, 2.639], [8.296, 9.117, 6.852]]}}, "structure_relaxed_by_dft": {"cubic_cell_side_angstrom": 10.382, "positions_angstrom": {"Al": [[8.236, 1.937, 7.859], [1.57, 10.107, 1.49], [0.236, 0.361, 9.29], [6.605, 8.508, 4.21], [0.218, 8.937, 4.182], [3.245, 5.164, 9.284], [7.859, 3.224, 4.736], [0.406, 2.025, 3.324], [8.778, 4.814, 10.034], [1.821, 7.553, 8.817], [4.159, 6.125, 4.13], [0.822, 4.161, 8.966], [6.923, 7.556, 1.529], [8.992, 4.686, 6.813], [7.472, 6.818, 8.727], [6.295, 6.564, 6.195], [0.979, 9.274, 6.952], [9.819, 8.129, 10.145], [2.137, 7.497, 1.677], [3.147, 3.181, 2.632]], "Ge": [[8.941, 6.25, 3.812], [5.078, 3.439, 4.496], [3.93, 0.014, 7.937], [6.204, 4.309, 1.777], [1.163, 6.265, 5.723], [2.646, 0.512, 4.536], [5.009, 7.903, 9.191], [6.317, 0.608, 5.777], [8.586, 2.31, 1.805], [3.014, 2.021, 10.194], [8.906, 9.97, 1.797], [1.514, 1.934, 6.664], [0.741, 4.802, 1.769], [5.912, 3.855, 9.107]], "O": [[1.661, 5.704, 8.731], [4.314, 4.535, 3.007], [6.704, 10.267, 4.29], [7.111, 5.1, 9.425], [8.119, 8.48, 8.308], [0.129, 4.948, 6.006], [10.264, 9.89, 0.615], [3.185, 9.202, 1.352], [3.06, 1.077, 6.274], [1.745, 0.812, 2.943], [5.121, 10.131, 6.655], [6.26, 2.378, 5.469], [6.684, 2.478, 8.457], [7.768, 0.371, 6.873], [4.54, 4.54, 8.331], [1.402, 3.534, 2.84], [7.307, 8.23, 5.869], [8.404, 8.46, 1.029], [6.592, 5.927, 2.07], [1.568, 3.274, 7.652], [4.872, 9.611, 9.262], [3.615, 2.036, 1.423], [9.261, 1.415, 9.129], [8.558, 2.986, 6.383], [8.129, 5.018, 4.745], [8.997, 6.577, 9.796], [9.49, 10.101, 3.427], [5.42, 7.259, 4.756], [10.352, 7.13, 4.535], [1.751, 0.768, 10.282], [9.728, 9.16, 6.091], [1.022, 1.876, 4.993], [0.025, 4.293, 0.263], [5.797, 8.674, 2.42], [2.62, 5.893, 4.934], [7.683, 0.835, 1.532], [9.012, 2.577, 3.578], [2.427, 3.693, 10.014], [9.469, 4.224, 8.471], [10.239, 1.88, 1.596], [0.263, 8.964, 8.718], [5.735, 7.117, 7.799], [5.236, 3.796, 0.417], [7.893, 3.726, 1.028], [6.498, 3.314, 3.27], [3.611, 7.362, 2.867], [0.767, 0.624, 7.531], [7.755, 5.92, 7.081], [3.983, 9.927, 3.855], [1.278, 7.455, 6.982], [5.211, 4.956, 5.371], [9.655, 5.54, 2.389], [6.346, 7.456, 10.221], [7.922, 7.602, 3.345], [3.7, 2.36, 4.136], [3.859, 1.614, 8.72], [2.653, 9.163, 7.914], [1.587, 9.545, 5.179], [1.08, 8.614, 2.601], [1.173, 7.666, 0.155], [2.155, 5.734, 1.622], [3.55, 6.972, 9.555]], "Si": [[4.18, 8.893, 2.629], [8.294, 9.094, 6.842]]}}, "run_times": ["melt and quench on the learned potential PET-MAD-S 1.6, 6 runs (98 to 101 atoms): 3,517 to 4,672 s each on 4 vCPUs (AMD EPYC, Intel Xeon).", "r²SCAN+rVV10 relaxation in VASP, 6 runs (98 to 101 atoms): 454 to 1,153 s each on 16 vCPUs (AMD EPYC, Intel Xeon).", "r²SCAN response to a field in VASP, 4 runs (98 to 101 atoms): 627 to 1,432 s each on 16 vCPUs (AMD EPYC, Intel Xeon).", "r²SCAN+rVV10 force constants in VASP, 4 runs (98 to 101 atoms): 671 to 963 s each on 16 vCPUs (AMD EPYC, Intel Xeon).", "r²SCAN+rVV10 elastic constants in VASP, 6 runs (98 to 101 atoms): 1,191 to 2,549 s each on 16 vCPUs (AMD EPYC, Intel Xeon).", "HSE06 levels in VASP, 4 runs (98 to 101 atoms): 149 to 208 s each on 16 vCPUs (AMD EPYC, Intel Xeon).", "r²SCAN optical spectrum in VASP, 4 runs (98 to 101 atoms): 428 to 533 s each on 16 vCPUs (AMD EPYC, Intel Xeon)."]}